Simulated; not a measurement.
{"formula": "RbNa2TiF6", "space_group": "Pnnm", "property": "relaxed structure and formation energy", "method": {"name": "r²SCAN+U (U = 1.4 eV on Ti)", "program": "dft", "known_error": "On oxides and halides with a U in our tests, it missed measured formation enthalpies by 0.03 eV per atom and volumes by 1% on average. Its competing phases and elements may have used any of our builds. Put on one zero, their energies agreed within 0.13 meV per atom in nine of ten, but about one magnetic run in fifty ended in another state."}, "notes": ["The hull is built from a list of measured and predicted phases of these elements, in the same method. Most of those were relaxed by a learned potential and then loosely by DFT, which in a few left the potential's cell as it was.", "The energies of the metals with a U, and of O₂, F₂ and Cl₂, each have a shift that is fitted to measured formation enthalpies.", "In our tests on fluorides of Cr and Co, the method favoured the metal's higher valence by about 0.2 eV per metal atom, which bears on the energy above the hull.", "A label such as F1 counts that element's sites, in the structure's order.", "The formation energy is relative to bcc Rb, bcc Na, Ti's fitted energy and F₂'s fitted energy.", "Our list of phases has no other structure of this formula, so none was compared.", "In our tests on five chlorides and bromides, the gap in r²SCAN with a U was up to 1.5 eV too narrow. We have tested no fluoride, whose gap may be several eV too narrow.", "r²SCAN+U can choose the wrong magnetic order, or give one to a crystal that really has none.", "A U can give moments to a compound with one d electron that really has none, as it does the metal SrVO₃, and VO₂, whose ions really pair."], "caution": "Some of these results are doubtful; see the notes after them.", "values": {"formation_energy_eV_per_atom": -3.288, "energy_above_hull_meV_per_atom": 56, "band_gap_eV": 2.03, "gap_is_direct": true, "least_direct_gap_eV": 2.03, "density_g_per_cm3": 3.2, "volume_Å3_per_atom": 15.2, "magnetic_order": "ferromagnetic", "kind_of_order_is_decided_in_this_method": false, "net_moment_μB_per_formula_unit": 1.0, "dimensions_of_bonding": 3, "is_polar": false, "nearest_neighbours_Å": {"Ti–F": 1.97, "Na–F": 2.25, "Rb–F": 2.55}, "neighbours": {"Rb": "10 F (2 at 2.55, 4 at 3.15 and 4 at 3.18 Å, the nearest two 180° apart)", "Na": "6 F (2 at 2.25, 2 at 2.29 and 2 at 2.52 Å)", "Ti": "6 F (2 at 1.97 and 4 at 1.99 Å) [TiF₆ octahedron, angles 86 to 94°]", "F1": "1 Ti at 1.97 Å, 2 Na at 2.25 Å and 1 Rb at 2.55 Å", "F2": "1 Ti at 1.99 Å, 2 Na at 2.29 and 2.52 Å and 2 Rb at 3.15 and 3.18 Å"}, "shortest_distances_of_other_pairs_Å": {"Na–Ti": 3.4, "Na–Na": 3.5, "Rb–Na": 3.6}, "lowest_mixture_of_other_formulas": [{"formula": "Na3TiF6", "space_group": "P2_1/c", "share_of_atoms": 0.5, "formation_energy_eV_per_atom": -3.308, "structure_is_from": "the Materials Project"}, {"formula": "Rb2NaTiF6", "space_group": "Immm", "share_of_atoms": 0.5, "formation_energy_eV_per_atom": -3.379, "structure_is_from": "the Materials Project"}], "energy_above_that_mixture_meV_per_atom": 56}, "structure": {"cell": {"a": 5.823, "b": 6.282, "c": 8.311}, "sites": [["Rb", "2a", 0, 0, 0], ["Na", "4f", 0, 0.5, 0.2106], ["Ti", "2b", 0, 0, 0.5], ["F", "4g", 0.1944, 0.3645, 0], ["F", "8h", 0.1289, 0.1979, 0.3362]], "relaxed_in": "r²SCAN+U (U = 1.4 eV on Ti)", "before_relaxation": {"source": "a calculated one from the Alexandria database", "space_group": "P2_1/c", "cell": {"a": 6.105, "b": 6.197, "c": 10.426, "beta": 124.78}, "sites": [["Rb", "2a", 0, 0, 0], ["Na", "4e", 0.2475, 0.0126, 0.7138], ["Ti", "2d", 0.5, 0, 0.5], ["F", "4e", 0.1678, 0.1173, 0.47], ["F", "4e", 0.2898, 0.7465, 0.382], ["F", "4e", 0.4238, 0.1496, 0.3031]]}}, "notes_on_the_results": {"notes": ["DFT reaches this structure both by itself and after a learned potential has taken the relaxation's first steps. No distortion of lower symmetry was looked for, except any that an order of spins or orbitals brings, so the crystal may be unstable against one.", "The lowest orders that were compared lie within 1 meV per magnetic atom of each other, so in this method the crystal would order only below about 10 K, if at all, unless other pairs of spins couple more strongly.", "The crystal's relaxation began in space group P2_1/c with 20 atoms in the primitive cell, and ended within 0.03 Å of the higher symmetry of space group Pnnm.", "Through its 6 F, Na shares edges with 1 Na and 2 Ti, and corners with 4 Na (Na–F–Na 128°) and 2 Ti. Through its 6 F, Ti shares edges with 4 Na, and corners with 4 Na. That count leaves out Rb.", "The magnetic order is undecided, since the lowest states are too close to rank with confidence.", "Occupations of the d shells' natural orbitals, out of 1 for each spin, with U = 1.4 eV on Ti: Ti, majority 0.99, 0.19, 0.18, 0.10, 0.09 and minority 0.17 × 2, 0.09, 0.08, 0.07.", "The electrons with a U may settle in several states, and this is the lowest that a search found in this cell.", "The band gap is direct, at Γ. Both edges of the gap belong to the majority spin."]}, "run_times": {"relaxation_and_ground_state": ["The learned potential PET-MAD, first guess at the structure, which DFT may not use (20 atoms): 14 s on 4 vCPUs (AMD EPYC).", "r²SCAN+U single point, 12 runs (20 atoms): from 14 s (24 k-points, light settings) to 62 s (24 k-points, spin-polarised, light settings) on 4 vCPUs (Intel Xeon), summing to 7.4 min.", "r²SCAN+U single point, 4 runs (40 atoms, 12 k-points, spin-polarised, light settings): 19 to 34 s each on 16 vCPUs (Intel Xeon), summing to 1.7 min.", "r²SCAN+U search for the lowest filling of the orbitals, 3 runs (20 atoms, 8 k-points, spin-polarised, light settings): 40 s to 3.5 min each on 4 vCPUs (Intel Xeon), summing to 7.3 min.", "r²SCAN+U relaxation, 8 runs (spin-polarised): from 37 s (20 atoms, 24 k-points, 11 steps) to 3.7 min (40 atoms, 18 k-points, 15 steps) on 16 vCPUs (Intel Xeon), summing to 17 min.", "r²SCAN+U single point with band energies, 2 runs (20 atoms, 140 k-points, spin-polarised): 20 s (bands at 5 k-points) and 46 s (bands at 93 k-points) on 16 vCPUs (Intel Xeon).", "Together these used 6.3 vCPU-hours."]}}